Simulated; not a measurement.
{"formula": "CoSeCl", "space_group": "P2_1/m", "property": "spin–orbit splittings at the band edges", "method": {"name": "r²SCAN with spin–orbit coupling", "program": "dft", "known_error": "In our tests on 11 semiconductors with no atom heavier than tellurium, r²SCAN's split-off energies were typically 5% under the measured ones (in Carrier and Wei, arXiv:cond-mat/0403409), while its gaps are usually too narrow, and its spin splittings have had only one test against measurement (Sakano et al., arXiv:1205.3005)."}, "notes": ["The bands, and so the gap, were made self-consistent with spin–orbit coupling, with no atom moved.", "The crystal has an inversion, which with time reversal keeps every level twofold, so no band's spins are split.", "Coordinates of k are in the reciprocal axes of the conventional cell."], "caution": "The crystal's structure or ground state is in some doubt; see the notes after the results.", "structure": {"cell": {"a": 5.987, "b": 3.339, "c": 7.01, "beta": 125.75}, "sites": [["Co", "2e", 0.2503, 0.25, 0.0011], ["Se", "2e", 0.7751, 0.25, 0.7843], ["Cl", "2e", 0.7329, 0.25, 0.2281]], "relaxed_in": "r²SCAN+rVV10", "starting_structure": "a calculated one from the Alexandria database"}, "values": {"r²SCAN_gap_without_the_coupling_eV": 1.05, "r²SCAN_gap_with_the_coupling_eV": 1.04, "valence_top_at": "zone-boundary point k = (0.5, 0, 0)", "conduction_bottom_at": "zone-boundary point k = (0.5, 0, 0)", "valence_spin_splitting_meV": 0, "valence_spin_splitting_coefficient_α_eV_Å": 0, "conduction_spin_splitting_meV": 0, "conduction_spin_splitting_coefficient_α_eV_Å": 0}, "ground_state": {"method": "r²SCAN+rVV10", "program": "dft", "energy_above_hull_meV_per_atom": 71, "magnetic_order": "none"}, "notes_on_the_results": {"notes": ["Without the coupling, neither edge is a threefold level that lies clear of the other bands, so no split-off energy is given.", "The remaining notes are on the crystal's structure and ground state.", "The crystal's relaxation moved far from the starting structure.", "At its size, the gap in r²SCAN+rVV10 is typically 20 to 40% too narrow, by our tests, and can be under half the real one."]}, "run_times": {"this_property": ["r²SCAN single point, 2 runs (6 atoms): 7 s (80 k-points) and 13 s (336 k-points) on 4 vCPUs (Intel Xeon).", "r²SCAN single point with band energies, 3 runs (6 atoms, 80 k-points): from 6 s (bands at 22 k-points) to 13 s (bands at 162 k-points) on 4 vCPUs (Intel Xeon), summing to 26 s.", "r²SCAN+SOC single point with band energies (6 atoms, 80 k-points, with a search for the band edges over many further k-points): 9 s on 16 vCPUs (Intel Xeon).", "Together these used 5.5 vCPU-minutes."]}}